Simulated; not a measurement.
{"material": "amorphous TiO₂ on monolayer WSe₂", "family": "amorphous insulators on monolayer channels", "design": {"channel": "WSe2", "host": "Ti", "guest": null, "share": 0.5, "nitrogen": 0}, "what": "one periodic stack of amorphous TiO₂ and monolayer WSe₂, with two interfaces", "formula": "Ti41W12H8O86Se24", "method": "A stack is periodic, with one perfect trigonal prismatic sheet of 12 formula units between the two faces of a film of the insulator. The film was melted and quenched alone by the learned potential PET-MAD, with every mass set to 25 u, and four hydrogens on each face, which extra anions balance (two H₂O in an oxide). Restraints kept it within 21 Å, the anions apart, and each hydrogen on an anion near its face. That potential, with D3's dispersion, laid the sheet on the film and set the stack's height. Then r²SCAN+rVV10 relaxed its atoms for up to about eight steps at Γ, and r²SCAN at one other k-point lined up the sheet and the film's middle by the potentials at their atoms. The insulator's edges are medians over 6 cells of the glass alone, which PET-MAD quenched and r²SCAN relaxed. They are from PBE0 with 1/ε∞ of exact exchange, in one snapshot of PET-MAD's zero-point and 300 K vibrations. The sheet is cut from the 2H crystal, as r²SCAN+rVV10 relaxes that. Its edges are the free sheet's in HSE06, each moved as spin–orbit coupling moves r²SCAN's. The code is our DFT code, but for the crystal, the spin–orbit shifts and the glass's ε∞, which are VASP's.", "check_against_measurements": {"summary": "This method failed its check, against 20 barriers for holes by photoemission on MoS₂ and WS₂ of one or more layers. A change of insulator was 1.31 eV off (root mean square), where 0.5 was allowed and predicting no change gives 1.28. The values were 1.0 eV off, and the worst, one each of TiO₂ and ZnO, 2.5 eV. Three changes of channel on silica were 0.95 eV off, against 0.57. Six conduction edges by internal photoemission were from 0.4 eV too low to 1.4 eV too high. These figures are from before hydrogen was tethered to the anions in the melt. The channel's gap, which the barrier for electrons subtracts, is unchecked, as are the density, the permittivity and the bonds.", "properties": {}}, "caveats": ["The barriers rest on the dipoles of the film's faces, which the potential and the assumed amount of hydrogen set, and the standard errors leave that out. The potential feels no long-range field, and nothing keeps a film unpolarised. So a stack's barriers are for the film's middle, between faces whose own can differ by 2 eV. An insulator that is grown on a sheet may meet it quite differently, and its screening of the sheet's gap isn't included.", "A stack has a gap if r²SCAN gives it over 0.3 eV at its one k-point. The others are averaged in, and the mean is unsound if they are the majority.", "By our own rule, a cell is partly crystallised if its cations' strongest Bragg peak is over half a perfect crystal's. Glassy ones have 0.15 to 0.4 of it, and some lie between.", "The hybrid's gaps of these glasses can miss those of real films by about 2 eV either way. Silica's is 9.9 eV against a measured 8.9 (Afanas'ev and Stesmans, 2000).", "The quick quench leaves defects in some films, such as molecules of water, or silicon with under four anions."], "this_stack": {"electron_barrier_ev": 0.071, "hole_barrier_ev": 2.828, "r2scan_gap_at_one_k_point_ev": 1.506}, "mean_of_all_stacks": {"electron_barrier_ev": -0.404, "hole_barrier_ev": 3.302, "percent_with_a_gap": 100.0}, "partly_crystallised": false, "strongest_bragg_peak_of_the_cations": 0.227, "closest_pair_across_without_hydrogen": {"atoms": "Se–O", "angstrom": 2.96}, "hydrogens_on_no_anion": 0, "oxygens_with_two_or_more_hydrogens": 1, "quench_ps": 14.7, "structure_from_learned_potential": {"lattice_angstrom": [[11.424, 0.0, 0.0], [-5.712, 9.894, 0.0], [0.0, 0.0, 22.223]], "sites_fractional": [["W", 0.1562, 0.6622, 0.0699], ["Se", 0.8235, 0.3287, 0.9949], ["Se", 0.8224, 0.3273, 0.144], ["W", 0.3227, 0.9952, 0.07], ["Se", 0.9899, 0.6614, 0.9945], ["Se", 0.9897, 0.6624, 0.1447], ["W", 0.1535, 0.1593, 0.0713], ["Se", 0.8229, 0.8289, 0.9947], ["Se", 0.8242, 0.8288, 0.1437], ["W", 0.3216, 0.4955, 0.0712], ["Se", 0.9897, 0.1617, 0.9952], ["Se", 0.9875, 0.161, 0.1454], ["W", 0.4895, 0.8301, 0.0703], ["Se", 0.1569, 0.4953, 0.9953], ["Se", 0.1549, 0.4953, 0.1453], ["W", 0.4898, 0.3277, 0.0708], ["Se", 0.1566, 0.9961, 0.9949], ["Se", 0.1555, 0.9932, 0.1454], ["W", 0.657, 0.6628, 0.0698], ["Se", 0.3195, 0.3256, 0.9986], ["Se", 0.3223, 0.3279, 0.1457], ["W", 0.8227, 0.9955, 0.0697], ["Se", 0.4887, 0.6626, 0.9964], ["Se", 0.4904, 0.6631, 0.1448], ["W", 0.6555, 0.1616, 0.0693], ["Se", 0.3233, 0.8289, 0.9951], ["Se", 0.3225, 0.8288, 0.145], ["W", 0.8241, 0.4954, 0.0702], ["Se", 0.489, 0.1623, 0.9948], ["Se", 0.49, 0.1615, 0.1451], ["W", 0.9904, 0.8286, 0.0692], ["Se", 0.6574, 0.495, 0.9963], ["Se", 0.6566, 0.4965, 0.1442], ["W", 0.9896, 0.3281, 0.07], ["Se", 0.6558, 0.9949, 0.9947], ["Se", 0.6564, 0.9969, 0.1442], ["O", 0.0737, 0.2636, 0.7341], ["O", 0.8206, 0.5202, 0.8093], ["Ti", 0.7192, 0.3981, 0.5726], ["O", 0.8872, 0.0841, 0.3032], ["O", 0.2164, 0.9225, 0.6221], ["Ti", 0.6157, 0.6764, 0.5376], ["O", 0.3995, 0.8933, 0.8163], ["Ti", 0.2322, 0.7993, 0.7787], ["O", 0.7832, 0.4639, 0.2537], ["O", 0.3309, 0.5067, 0.4002], ["Ti", 0.6683, 0.4402, 0.7523], ["O", 0.165, 0.2744, 0.3329], ["O", 0.6288, 0.4362, 0.6725], ["O", 0.0948, 0.6851, 0.5622], ["O", 0.4404, 0.5151, 0.5018], ["O", 0.5709, 0.7504, 0.4634], ["O", 0.9337, 0.3356, 0.309], ["Ti", 0.4647, 0.1634, 0.4566], ["O", 0.3233, 0.255, 0.6978], ["O", 0.0751, 0.9233, 0.5281], ["O", 0.315, 0.8188, 0.6972], ["O", 0.3579, 0.4307, 0.6028], ["O", 0.6376, 0.1648, 0.4356], ["O", 0.1774, 0.2619, 0.4546], ["O", 0.4118, 0.8935, 0.3162], ["Ti", 0.4072, 0.5059, 0.802], ["Ti", 0.9336, 0.7155, 0.7899], ["O", 0.5635, 0.2474, 0.7652], ["Ti", 0.1985, 0.5371, 0.4337], ["O", 0.6993, 0.8729, 0.2553], ["Ti", 0.6677, 0.8692, 0.6656], ["Ti", 0.0734, 0.267, 0.8122], ["O", 0.0897, 0.282, 0.6158], ["O", 0.3743, 0.884, 0.5567], ["O", 0.7897, 0.3542, 0.7295], ["Ti", 0.4461, 0.3747, 0.5394], ["O", 0.5852, 0.9804, 0.6381], ["O", 0.6596, 0.5774, 0.4482], ["Ti", 0.2949, 0.328, 0.3893], ["O", 0.1334, 0.0338, 0.4151], ["O", 0.0457, 0.4872, 0.7114], ["Ti", 0.0256, 0.2615, 0.4923], ["Ti", 0.2178, 0.2362, 0.6326], ["O", 0.9673, 0.4119, 0.6044], ["O", 0.9588, 0.3359, 0.8268], ["Ti", 0.3832, 0.1688, 0.7431], ["Ti", 0.5383, 0.0369, 0.3551], ["O", 0.8073, 0.9854, 0.6074], ["Ti", 0.9329, 0.9345, 0.5709], ["O", 0.4315, 0.8929, 0.431], ["O", 0.909, 0.1378, 0.422], ["O", 0.5325, 0.4556, 0.7874], ["O", 0.889, 0.8684, 0.3563], ["Ti", 0.1934, 0.8508, 0.5277], ["O", 0.3617, 0.5146, 0.7261], ["Ti", 0.7502, 0.8913, 0.3352], ["Ti", 0.7481, 0.6202, 0.6507], ["O", 0.3911, 0.2773, 0.4517], ["O", 0.6591, 0.7175, 0.6324], ["O", 0.1257, 0.8596, 0.8382], ["O", 0.8197, 0.4544, 0.5069], ["O", 0.7028, 0.9324, 0.8426], ["O", 0.6306, 0.0548, 0.7564], ["Ti", 0.6511, 0.1786, 0.702], ["Ti", 0.7768, 0.3434, 0.3099], ["O", 0.153, 0.4329, 0.5182], ["Ti", 0.3276, 0.6492, 0.7049], ["Ti", 0.1402, 0.0116, 0.8092], ["O", 0.8485, 0.2045, 0.5214], ["O", 0.9908, 0.9088, 0.7538], ["O", 0.8217, 0.1756, 0.6713], ["O", 0.7514, 0.412, 0.3773], ["O", 0.0121, 0.0804, 0.8338], ["Ti", 0.3848, 0.9428, 0.6372], ["O", 0.6724, 0.9795, 0.3812], ["O", 0.5121, 0.7842, 0.7189], ["Ti", 0.7336, 0.0862, 0.4539], ["O", 0.4945, 0.6906, 0.8295], ["O", 0.477, 0.4245, 0.3558], ["O", 0.0574, 0.633, 0.822], ["Ti", 0.034, 0.8567, 0.3882], ["Ti", 0.4626, 0.8264, 0.4982], ["O", 0.8415, 0.7774, 0.8396], ["Ti", 0.0781, 0.9003, 0.6763], ["O", 0.4842, 0.7157, 0.5698], ["O", 0.794, 0.8064, 0.5276], ["Ti", 0.0357, 0.5767, 0.6283], ["O", 0.929, 0.681, 0.4171], ["O", 0.14, 0.8477, 0.3316], ["O", 0.0393, 0.3787, 0.4192], ["O", 0.2409, 0.3878, 0.8369], ["O", 0.2577, 0.6514, 0.7765], ["Ti", 0.9367, 0.451, 0.7797], ["O", 0.0174, 0.0998, 0.525], ["O", 0.1737, 0.8237, 0.4458], ["Ti", 0.1808, 0.102, 0.4892], ["Ti", 0.2688, 0.8254, 0.3733], ["O", 0.7702, 0.9128, 0.7308], ["O", 0.4827, 0.484, 0.8919], ["O", 0.0832, 0.0528, 0.6428], ["Ti", 0.3116, 0.5469, 0.5641], ["O", 0.7837, 0.6462, 0.7309], ["O", 0.6879, 0.2376, 0.6086], ["O", 0.9224, 0.8024, 0.6319], ["O", 0.6371, 0.9853, 0.5203], ["O", 0.0534, 0.7322, 0.7217], ["O", 0.6326, 0.5229, 0.5686], ["O", 0.2991, 0.6618, 0.4935], ["O", 0.2996, 0.1657, 0.8172], ["O", 0.6444, 0.1703, 0.2997], ["O", 0.5548, 0.2919, 0.5279], ["O", 0.2376, 0.594, 0.629], ["O", 0.3222, 0.0462, 0.4991], ["Ti", 0.8428, 0.9232, 0.8066], ["O", 0.4637, 0.1094, 0.6755], ["Ti", 0.7903, 0.53, 0.4389], ["O", 0.2882, 0.2088, 0.5629], ["Ti", 0.7388, 0.1034, 0.5891], ["O", 0.4171, 0.0927, 0.3805], ["Ti", 0.9943, 0.2437, 0.3527], ["Ti", 0.5536, 0.8902, 0.7931], ["O", 0.8574, 0.5521, 0.6223], ["O", 0.2369, 0.9855, 0.7412], ["O", 0.1982, 0.6442, 0.3747], ["O", 0.6077, 0.7105, 0.3468], ["Ti", 0.993, 0.3149, 0.6695], ["Ti", 0.5353, 0.6088, 0.4105], ["H", 0.8103, 0.5541, 0.267], ["H", 0.6129, 0.7929, 0.2492], ["H", 0.4875, 0.4544, 0.3145], ["H", 0.8466, 0.1002, 0.2685], ["H", 0.5484, 0.7043, 0.8651], ["H", 0.5362, 0.4478, 0.8749], ["H", 0.0584, 0.634, 0.8655], ["H", 0.406, 0.4084, 0.9114]]}, "structure_after_r2scan": {"lattice_angstrom": [[11.424, 0.0, 0.0], [-5.712, 9.894, 0.0], [0.0, 0.0, 22.223]], "sites_fractional": [["W", 0.1454, 0.6646, 0.0698], ["Se", 0.8124, 0.3311, 0.9946], ["Se", 0.8117, 0.3297, 0.1448], ["W", 0.3117, 0.9983, 0.0696], ["Se", 0.9789, 0.6632, 0.994], ["Se", 0.9791, 0.6654, 0.145], ["W", 0.1424, 0.1619, 0.0706], ["Se", 0.8117, 0.8316, 0.9937], ["Se", 0.8138, 0.8311, 0.1436], ["W", 0.3114, 0.4986, 0.0703], ["Se", 0.9779, 0.1643, 0.9946], ["Se", 0.9762, 0.1632, 0.1454], ["W", 0.4784, 0.8322, 0.0699], ["Se", 0.1453, 0.4978, 0.9946], ["Se", 0.1447, 0.498, 0.1454], ["W", 0.4787, 0.3306, 0.0703], ["Se", 0.1454, 0.9986, 0.994], ["Se", 0.1442, 0.9959, 0.1451], ["W", 0.6456, 0.6652, 0.0692], ["Se", 0.3084, 0.3284, 0.9973], ["Se", 0.311, 0.3304, 0.1453], ["W", 0.8108, 0.9976, 0.0694], ["Se", 0.4781, 0.6656, 0.9949], ["Se", 0.4793, 0.6654, 0.1449], ["W", 0.6446, 0.1643, 0.0694], ["Se", 0.3117, 0.8315, 0.9944], ["Se", 0.3116, 0.8318, 0.1451], ["W", 0.8134, 0.4976, 0.0704], ["Se", 0.4783, 0.1648, 0.9942], ["Se", 0.4786, 0.1642, 0.1453], ["W", 0.9792, 0.8309, 0.0686], ["Se", 0.6481, 0.4974, 0.996], ["Se", 0.6454, 0.499, 0.1445], ["W", 0.9787, 0.3309, 0.0699], ["Se", 0.6442, 0.9979, 0.9941], ["Se", 0.6449, 0.999, 0.1448], ["O", 0.0676, 0.2589, 0.7377], ["O", 0.8229, 0.518, 0.808], ["Ti", 0.7194, 0.3961, 0.5763], ["O", 0.8905, 0.0836, 0.3045], ["O", 0.2185, 0.9201, 0.6217], ["Ti", 0.6197, 0.6787, 0.5389], ["O", 0.4014, 0.8942, 0.8172], ["Ti", 0.235, 0.7991, 0.7795], ["O", 0.7737, 0.4685, 0.2561], ["O", 0.3365, 0.5038, 0.3997], ["Ti", 0.6738, 0.4371, 0.7505], ["O", 0.1686, 0.278, 0.3308], ["O", 0.6411, 0.4312, 0.6689], ["O", 0.1013, 0.6839, 0.5615], ["O", 0.4428, 0.516, 0.5022], ["O", 0.5744, 0.7479, 0.4636], ["O", 0.939, 0.3391, 0.3055], ["Ti", 0.4674, 0.164, 0.4576], ["O", 0.3279, 0.2553, 0.6975], ["O", 0.0779, 0.9237, 0.5271], ["O", 0.3186, 0.8191, 0.6978], ["O", 0.3629, 0.432, 0.6034], ["O", 0.6391, 0.1658, 0.4364], ["O", 0.1774, 0.2597, 0.4509], ["O", 0.4132, 0.8962, 0.316], ["Ti", 0.4095, 0.4985, 0.8011], ["Ti", 0.9363, 0.7139, 0.7898], ["O", 0.5681, 0.2439, 0.7637], ["Ti", 0.2045, 0.5357, 0.4328], ["O", 0.6999, 0.8736, 0.2568], ["Ti", 0.671, 0.871, 0.6666], ["Ti", 0.0723, 0.2643, 0.8158], ["O", 0.0951, 0.2865, 0.62], ["O", 0.3776, 0.8828, 0.556], ["O", 0.795, 0.348, 0.731], ["Ti", 0.4482, 0.376, 0.5394], ["O", 0.5872, 0.9792, 0.6375], ["O", 0.6581, 0.5658, 0.4479], ["Ti", 0.2981, 0.3248, 0.3862], ["O", 0.1398, 0.0339, 0.4139], ["O", 0.0491, 0.4888, 0.712], ["Ti", 0.0272, 0.2606, 0.4898], ["Ti", 0.2234, 0.2401, 0.6327], ["O", 0.9678, 0.4103, 0.6058], ["O", 0.9615, 0.337, 0.8305], ["Ti", 0.3871, 0.1696, 0.7441], ["Ti", 0.5402, 0.0392, 0.3551], ["O", 0.8103, 0.9849, 0.6066], ["Ti", 0.9383, 0.9358, 0.5705], ["O", 0.4354, 0.8925, 0.4307], ["O", 0.911, 0.1402, 0.4202], ["O", 0.5327, 0.4472, 0.7828], ["O", 0.8915, 0.8669, 0.3577], ["Ti", 0.1968, 0.8503, 0.5276], ["O", 0.3609, 0.5116, 0.726], ["Ti", 0.753, 0.891, 0.3358], ["Ti", 0.7536, 0.6226, 0.6497], ["O", 0.3902, 0.2751, 0.4527], ["O", 0.6642, 0.7206, 0.633], ["O", 0.1284, 0.8591, 0.8378], ["O", 0.8193, 0.4515, 0.5099], ["O", 0.7022, 0.9285, 0.8416], ["O", 0.6298, 0.0459, 0.7545], ["Ti", 0.6523, 0.1725, 0.7014], ["Ti", 0.7827, 0.3491, 0.3082], ["O", 0.1573, 0.4288, 0.518], ["Ti", 0.3287, 0.6475, 0.7053], ["Ti", 0.1427, 0.0113, 0.8095], ["O", 0.8519, 0.2032, 0.5212], ["O", 0.9953, 0.9111, 0.7535], ["O", 0.8229, 0.1714, 0.6705], ["O", 0.7734, 0.4157, 0.3792], ["O", 0.0136, 0.0776, 0.8356], ["Ti", 0.3876, 0.941, 0.6369], ["O", 0.6735, 0.9789, 0.3813], ["O", 0.5146, 0.7809, 0.7186], ["Ti", 0.7356, 0.0868, 0.4526], ["O", 0.4958, 0.685, 0.8277], ["O", 0.4813, 0.4183, 0.3543], ["O", 0.0592, 0.6327, 0.8231], ["Ti", 0.0361, 0.8557, 0.3899], ["Ti", 0.4665, 0.825, 0.4974], ["O", 0.8434, 0.7754, 0.8383], ["Ti", 0.0827, 0.9036, 0.6765], ["O", 0.4866, 0.7159, 0.5706], ["O", 0.7977, 0.806, 0.5274], ["Ti", 0.0392, 0.5764, 0.6284], ["O", 0.9323, 0.6874, 0.4266], ["O", 0.1359, 0.8382, 0.3326], ["O", 0.0418, 0.381, 0.4186], ["O", 0.243, 0.3836, 0.8361], ["O", 0.2595, 0.6508, 0.777], ["Ti", 0.9404, 0.4495, 0.7814], ["O", 0.0225, 0.1028, 0.5246], ["O", 0.1806, 0.8249, 0.4454], ["Ti", 0.1848, 0.1043, 0.4881], ["Ti", 0.2704, 0.8232, 0.3725], ["O", 0.7765, 0.913, 0.7307], ["O", 0.4842, 0.4815, 0.8899], ["O", 0.0878, 0.0537, 0.641], ["Ti", 0.3132, 0.5466, 0.5638], ["O", 0.7864, 0.6437, 0.7299], ["O", 0.6905, 0.2347, 0.6085], ["O", 0.9263, 0.8047, 0.6322], ["O", 0.6408, 0.984, 0.5192], ["O", 0.0578, 0.7343, 0.7229], ["O", 0.6357, 0.5267, 0.5693], ["O", 0.302, 0.6592, 0.4937], ["O", 0.3032, 0.1662, 0.8172], ["O", 0.6479, 0.1755, 0.3022], ["O", 0.5555, 0.2926, 0.53], ["O", 0.2398, 0.5936, 0.6292], ["O", 0.3252, 0.0466, 0.5001], ["Ti", 0.8449, 0.9229, 0.8072], ["O", 0.4652, 0.1069, 0.675], ["Ti", 0.7964, 0.5285, 0.4415], ["O", 0.2895, 0.2109, 0.5619], ["Ti", 0.7424, 0.1014, 0.5878], ["O", 0.4185, 0.0934, 0.3818], ["Ti", 0.9979, 0.248, 0.3504], ["Ti", 0.5508, 0.8827, 0.7937], ["O", 0.8656, 0.5587, 0.6205], ["O", 0.2399, 0.9867, 0.7411], ["O", 0.2055, 0.6429, 0.3741], ["O", 0.6124, 0.7095, 0.348], ["Ti", 0.9928, 0.314, 0.6722], ["Ti", 0.5389, 0.6047, 0.4105], ["H", 0.8008, 0.5603, 0.2678], ["H", 0.6136, 0.794, 0.2487], ["H", 0.4938, 0.4466, 0.3127], ["H", 0.8592, 0.0967, 0.2661], ["H", 0.5448, 0.6972, 0.8649], ["H", 0.5521, 0.4567, 0.8813], ["H", 0.0596, 0.6353, 0.8667], ["H", 0.4093, 0.4055, 0.9107]]}, "definitions": "The barrier for holes is the channel's valence edge less the insulator's, and that for electrons is the insulator's conduction edge less the channel's. By our own rule, the glass's valence edge passes over one filled level for every 20 anions, which in oxides usually puts it 0.2 to 0.7 eV under the highest, and with nitrogen can put it further. Its conduction edge passes over up to as many empty levels that are spread over fewer than ten atoms.", "run_times": ["r²SCAN and HSE06 on the channel in our DFT code, 2 runs (3 to 12 atoms): 24 to 45 s each on 16 vCPUs (AMD EPYC, Intel Xeon).", "melt, quench and vibrations of the glass with PET-MAD, 6 runs (105 atoms): 1,273 to 3,228 s each on 4 vCPUs (AMD EPYC, Intel Xeon).", "r²SCAN relaxation of the glass in our DFT code, 6 runs (105 atoms): 143 to 1,404 s each on 16 vCPUs (AMD EPYC, Intel Xeon).", "levels of the glass in our DFT code, once with HSE06 and twice with dielectric-dependent PBE0, 6 runs (105 atoms): 282 to 732 s each on 16 vCPUs (AMD EPYC).", "melt and quench of the film with PET-MAD, 16 runs (135 atoms): 877 to 2,241 s each on 4 vCPUs (AMD EPYC, Intel Xeon).", "relaxation of the sheet on the film with PET-MAD and D3, 16 runs (171 atoms): 391 to 597 s each on 4 vCPUs (AMD EPYC, Intel Xeon).", "r²SCAN+rVV10 relaxation of the stack in our DFT code, 16 runs (171 atoms): 78 to 307 s each on 16 vCPUs (AMD EPYC, Intel Xeon)."]}